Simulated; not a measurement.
{"formula": "Mg6NiAg2", "space_group": "P-62m", "property": "optical response and colour of a metal", "method": {"name": "r²SCAN", "program": "dft", "known_error": "In our tests on 21 metals, its reflectance near 633 nm missed the measured one by 4 percentage points in the median, but by 19 to 28 in copper, TiN and AuAl₂, and in an earlier test by 38 in VN."}, "notes": ["The spectrum is that of independent particles, without local fields or spin–orbit coupling. The free electrons' damping isn't calculated, but taken as 0.1 eV. The transitions between bands are smeared by 0.1 eV, and their lifetimes, which would smooth peaks and dips, are left out.", "A reflectance is a flat surface's at normal incidence, and the colour is that of its mirror reflection in daylight. They and ε are means over polarisations. The film is free-standing and has that mean ε, and the sunlight is AM1.5G. The sphere is far smaller than the wavelength, and a value for a range is a mean over photon energy. The dip is the lowest clear local minimum from 390 to 750 nm, and its place is only rough.", "r²SCAN puts the filled d bands of Ag too high, so any transitions from them begin too low, in a true metal by some tenths of an eV.", "The lowest plasmon is taken as the first energy at which ε₁ rises through zero with an ε₂ under 2, or under 5 if that zero is sharp. The strongest peak of energy loss can lie far higher. Over 8 eV ε₁ often grazes zero, so the plasmon can be many eV wide, and another zero could have counted. Its energy hasn't been tested against measurement."], "structure": {"cell": {"a": 7.78, "c": 3.184}, "sites": [["Mg", "3f", 0.3821, 0, 0], ["Mg", "3g", 0.7395, 0, 0.5], ["Ni", "1a", 0, 0, 0], ["Ag", "2d", "1/3", "2/3", 0.5]], "relaxed_in": "r²SCAN", "starting_structure": "a calculated one from the Alexandria database"}, "values": {"unscreened_plasma_energy_of_free_electrons_eV": 5.77, "least_unscreened_plasma_energy_over_polarisations_eV": 5.01, "polarisation_of_plasmon_and_onset": "across c", "lowest_plasmon_eV": 10.51, "interband_onset_eV": null, "reflectance_percent": {"450 nm": 78, "550 nm": 74, "633 nm": 71, "650 nm": 72}, "permittivity_at_633_nm": {"ε1": -16, "ε2": 19}, "dip_in_reflectance": {"wavelength_nm": 620, "reflectance_percent": 71}, "interband_ε2": {"0.5 eV": 113, "0.75 eV": 65, "1 eV": 34, "1.25 eV": 23, "1.5 eV": 20, "2 eV": 18, "3 eV": 6.1, "5 eV": 1.8}, "plasmonic_quality_−ε1/ε2_at_633_nm": 0.83, "colour_CIELAB": {"L*": 89, "a*": -1, "b*": -3, "C*": 3}, "sunlight_absorbed_by_an_opaque_piece_percent": 21, "daylight_through_a_10_nm_film_percent": 20, "width_of_hyperbolic_range_eV": 0.0, "absorption_of_a_small_sphere_in_water_um2_per_um3": {"400 to 700 nm": 11, "700 to 1350 nm": 3.0}, "mean_interband_ε2_from_800_to_2500_nm": 46}, "ground_state": {"method": "r²SCAN", "program": "dft", "energy_above_hull_meV_per_atom": 35, "magnetic_order": "none"}, "notes_on_the_results": {"notes": ["The free electrons' plasma energy is 5.77 eV (6.1 across c and 5.0 along c). The plasmon is given for light polarised across c, where the crystal conducts best. With the transitions between bands, the lowest plasmon lies at 10.51 eV, where that polarisation's ε₁ rises through zero and ε₂, with the free electrons' part, is 0.75.", "For light polarised across c, the ε₂ of the transitions between bands is already over 1 at 0.3 eV, the lowest energy that is looked at, so no onset is given. A clear window, in which it stays under 1 just above the plasmon, is looked for only where the plasmon lies under 5 eV.", "At 633 nm, depending on the polarisation, it reflects 69% across c and 76% along c, a contrast of 7 points.", "Between 0.5 and 5 eV, a small sphere of it in water absorbs with its most prominent peak at 4.83 eV, where its cross-section for each volume is 293 μm² per μm³ and ε is −3.5 + 1.8i for the polarisation that absorbs most. The sphere's plasmon needs ε₁ near −3.5 and a small ε₂."]}, "run_times": {"this_property": ["r²SCAN single point with independent-particle optics (9 atoms, 504 k-points, 114 bands, k·p interpolation between the k-points): 2.0 min on 4 vCPUs (AMD EPYC)."]}}